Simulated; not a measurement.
{"formula": "Li5VO(PO4)2", "space_group": "Ibam", "property": "magnetic ordering temperature, exchange couplings and magnons", "method": {"name": "r²SCAN+U (U = 1 eV on V) fit to collinear orders' energies, with a classical Monte Carlo", "program": "The DFT code and UppASD 6.0.2", "known_error": "On oxides and fluorides with a U it was mostly too low, and came within a quarter of the measured ordering temperature for 7 of 9 in our first test but only 1 of 11 in a second, where it gave 0.1 to 2 times the measured one, and it was far too high for a ferromagnetic iodide."}, "notes": ["These values belong to the calculated collinear order, which may well not be the real one, and another order would have others.", "The couplings are from the energies of collinear orders, with the relaxed crystal held. 12 runs were made, in cells of up to 68 atoms. The k-meshes have 16 to 27 points.", "The model leaves out anisotropy, which can hold a collinear order against a small gain.", "The Curie–Weiss temperature is much rougher than an ordering temperature, and can have the wrong sign where couplings compete.", "A coupling's neighbours are the number of such pairs that an atom of its first site has, on average.", "With the same couplings, quantum spins S would have mean-field and Curie–Weiss temperatures (S + 1)/S times as large as these classical ones.", "With a U the couplings and magnons may still be too strong. Classical spins order too low, which can hide that in the temperature.", "The remaining notes are on the crystal's structure and ground state.", "In our tests on oxides, the gap in r²SCAN with a U missed measured ones by 0.5 eV on average, and was about as often too wide as too narrow.", "r²SCAN+U can choose the wrong magnetic order, or give one to a crystal that really has none.", "With a U, an order of the d orbitals can distort a crystal far more than it really does."], "caution": "Some of these results are doubtful; see the notes after them.", "structure": {"cell": {"a": 9.172, "b": 9.192, "c": 7.879}, "sites": [["Li", "4a", 0, 0, 0.25], ["Li", "8f", 0.2752, 0, 0.25], ["Li", "8g", 0, 0.2758, 0.25], ["V", "4d", 0.5, 0, 0], ["P", "8j", 0.2086, 0.2083, 0], ["O", "4b", 0.5, 0, 0.25], ["O", "8j", 0.1237, 0.6807, 0], ["O", "8j", 0.1855, 0.375, 0], ["O", "16k", 0.141, 0.1411, 0.1599]], "relaxed_in": "r²SCAN+U (U = 1 eV on V)", "starting_structure": "a calculated one from the Materials Project"}, "values": {"curie_temperature_K": null, "mean_field_temperature_K": null, "curie_weiss_temperature_K": 158, "model_keeps_the_order": false, "magnon_bandwidth_meV": null, "mean_spins_with_what_they_induce_μB": {"V": 2.0}, "chief_couplings": [{"pair": "V–V", "distance_Å": 3.94, "neighbours": 2, "J_meV": 21.0}, {"pair": "V–V", "distance_Å": 6.49, "neighbours": 4, "J_meV": -0.1}, {"pair": "V–V", "distance_Å": 7.59, "neighbours": 4, "J_meV": -0.06}, {"pair": "V–V", "distance_Å": 7.88, "neighbours": 2, "J_meV": -0.24}]}, "ground_state": {"method": "r²SCAN+U", "program": "dft", "energy_above_hull_meV_per_atom": 50, "magnetic_order": "ferromagnetic", "kind_of_order_is_decided_in_this_method": false}, "notes_on_the_results": {"notes": ["They are fitted to E = −Σ J e·e over pairs of unit vectors, so a positive J favours parallel spins. There are 5 couplings, out to 7.9 Å, which take in those of longer bonds. Of the couplings, 1 is too small to tell from none, and taken as none. The fit misses the energies by 0.03 meV per spin, where those energies span 42 meV per spin.", "All of one atom's couplings add up to: V +40.8 meV.", "Cooled in UppASD, the model ends in another collinear order, 0.64 meV per spin below this order. That gain is 3.1% of the cooled state's energy. In that state the V–V pairs at 6.49 Å that are parallel in this order have a mean cosine of −1.00, and the V–V pairs at 7.59 Å that are parallel in this order have a mean cosine of −1.00.", "In a classical Monte Carlo (UppASD) the cooled state orders at 27 K, against 163 K in mean field. Since that state isn't the collinear order that was calculated, neither of its temperatures is given as a value. Its couplings of over a twentieth of the strongest join the spins only into chains. The Monte Carlo's figure then rests on what little holds the order together, and on the shape of the sample that was simulated, so it isn't given as a value. Whether and where the real crystal orders would also depend on quantum fluctuations and on the anisotropy, which is left out.", "The remaining notes are on the crystal's structure and ground state.", "The crystal's structure is within 0.1 Å of space group I4/mcm.", "The crystal's relaxation began in space group I4/mcm with 34 atoms in the primitive cell, and didn't keep that symmetry.", "The magnetic order is undecided, since the lowest states are too close to rank with confidence."]}, "run_times": {"this_property": ["r²SCAN+U single point, 11 runs (spin-polarised): from 13 s (34 atoms, 3×3×3 k-mesh) to 44 s (68 atoms, 16 k-points) on 16 vCPUs (AMD EPYC), summing to 4.8 min.", "r²SCAN+U single point (34 atoms, 3×3×3 k-mesh, spin-polarised): 20 s on 4 vCPUs (AMD EPYC).", "UppASD, classical Heisenberg Monte Carlo temperature scan with the model's ground state (2 spins and 12 couplings per cell, supercells of some thousands of spins): 54 s on 16 vCPUs (AMD EPYC).", "Together these used 92 vCPU-minutes."]}}